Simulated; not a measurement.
{"formula": "NaFe3(SO4)2(OH)6", "space_group": "C2", "property": "vacancy", "of": {"defect": "H vacancy", "site": ["H", "4c", 0.0126, 0.2781, 0.6919], "charge": 0}, "method": {"name": "r²SCAN+U (U = 2.5 eV on Fe) supercell, relaxed in a fixed cell", "program": "dft", "known_error": ""}, "notes": ["It is in an antiferromagnetic supercell of 104 atoms that repeats every 10.1 Å.", "In the compound the chemical potential of H is at most its element's, and wherever it is lower, the vacancy costs less by as much.", "Only the neutral defect was calculated, though in a crystal with a gap a charged one may cost less.", "An element's sites are numbered in the order in which the structure lists them.", "The remaining notes are on the crystal's structure and ground state.", "In our tests on oxides, the gap in r²SCAN with a U missed measured ones by 0.5 eV on average, and was about as often too wide as too narrow.", "r²SCAN+U can choose the wrong magnetic order, or give one to a crystal that really has none."], "caution": "The crystal's structure or ground state is in some doubt; see the notes after the results.", "structure": {"cell": {"a": 11.782, "b": 7.344, "c": 6.936, "beta": 121.2}, "sites": [["Na", "2a", 0, 0, 0], ["Fe", "2b", 0, 0.9812, 0.5], ["Fe", "4c", 0.249, 0.7322, 0.9998], ["H", "4c", 0.012, 0.688, 0.6936], ["H", "4c", 0.0126, 0.2781, 0.6919], ["H", "4c", 0.1931, 0.4824, 0.7183], ["S", "4c", 0.1868, 0.4819, 0.3141], ["O", "4c", 0.069, 0.1704, 0.7434], ["O", "4c", 0.07, 0.7944, 0.7421], ["O", "4c", 0.098, 0.4828, 0.4036], ["O", "4c", 0.1613, 0.3165, 0.1744], ["O", "4c", 0.1615, 0.6471, 0.1742], ["O", "4c", 0.1734, 0.9818, 0.4955], ["O", "4c", 0.2426, 0.4826, 0.8827]], "relaxed_in": "r²SCAN+U (U = 2.5 eV on Fe)", "starting_structure": "a measured one from the Crystallography Open Database"}, "values": {"formation_energy_with_its_atom_put_in_its_element_eV": 2.69, "element_as": "H₂ molecules", "change_of_net_moment_muB": 1.0}, "ground_state": {"method": "r²SCAN+U", "program": "dft", "energy_above_hull_meV_per_atom": 0, "magnetic_order": "antiferromagnetic"}, "notes_on_the_results": {"notes": ["Of the sites that DFT relaxed, the cheapest is H2.", "Relaxing moves the nearest atom, O, by 0.21 Å outwards.", "The crystal's gap in r²SCAN+U is 2.56 eV, and the vacancy leaves 1.0 empty states in it, about 1.0 eV above the valence band, and 2.0 empty states in it, about 2.2 eV above the valence band. Further empty levels lie down to about 0.2 eV under the conduction band.", "If H's charge in the crystal is +1, as was assumed, its vacancy leaves one hole. A U can hold it on single atoms, so relaxations were started with it on chosen atoms, and with none chosen. In the lowest, it goes partly to 1 Fe at 2.5 Å from the empty site. The moment within that atom's sphere is 3.3 μB, against 4.0 in the crystal. Of the three starts, two ended in that state. The start on 1 Fe at 2.5 Å ended with it on no single atom with a U, 0.03 eV higher. No start put a hole on an anion. Other placements may be lower.", "A learned potential (PET-OMat) gave DFT its first guesses, and found no other low minimum by pushing the atoms around this vacancy. Also relaxed: H1, 0.01 eV higher (its largest move is Na's 0.36 Å); H3, 0.06 eV higher (its largest move is Na's 0.32 Å).", "The remaining notes are on the crystal's structure and ground state.", "The crystal's relaxation began in space group R-3m with 26 atoms in the primitive cell, and didn't keep that symmetry.", "In rougher runs, whose k-points may differ, another magnetic order lies only 0.6 meV per Fe above the one that is given, and has a gap in r²SCAN+U that is about 0.3 eV narrower.", "A non-collinear magnetic order, of which none was calculated, is likely to be lower."]}, "run_times": {"this_property": ["The learned potential PET-OMat, relaxations of a supercell with a vacancy (103 atoms, 3 defect positions): 2.7 min on 16 vCPUs (AMD EPYC).", "r²SCAN+U relaxation in a fixed cell, 10 runs (8 k-points, spin-polarised): from 72 s (103 atoms, 12 steps) to 4.4 min (103 atoms, 7 steps) on 16 vCPUs, summing to 28 min.", "r²SCAN+U single point, 5 runs (spin-polarised): from 38 s (52 atoms, 32 k-points) to 2.2 min (103 atoms, 16 k-points) on 16 vCPUs (Intel Xeon), summing to 7.3 min.", "Together these used 10 vCPU-hours.", "Its runs, timed or not, include those on the perfect crystal, but not any shared ones behind its element's energy."]}}